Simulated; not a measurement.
{"formula": "La3AuO6", "space_group": "P2/m", "property": "Seebeck coefficient against doping and temperature", "of": {"carriers": "holes"}, "method": {"name": "Boltzmann equation at a constant relaxation time, on HSE06's bands with spin–orbit coupling, as our own script fitted them to its levels and r²SCAN's", "program": "The DFT code and BoltzTraP2 26.3.1", "known_error": "In our only tests with gaps over 1 eV in r²SCAN, on three oxides and TiCoSb, whose gaps reach 2.2 eV, it fell short of all 14 measured coefficients, typically by a third."}, "notes": ["BoltzTraP2 interpolated the bands from 202 k-points that symmetry leaves distinct, and misses further points near the edges by about 1 meV.", "Each mass is that of one parabolic band with as many holes and the same conductivity or Seebeck coefficient.", "The values without an axis are for grains of all orientations side by side. In so low a symmetry the axes are the conductivity's principal ones, which are found anew at each doping and temperature.", "While one sign of carrier conducts, the coefficient depends on how the relaxation time changes with energy, and not on its length. The second set of values has scattering in proportion to the density of states, which in doped crystals missed measurements by more, nearly always falling short, and sometimes had the wrong sign.", "The highest power factor is sought among the dopings of 10¹⁷ to 10²¹ per cm³ that give the coefficient the carriers' own sign, and leave the Fermi level within 0.5 eV of the gap.", "Doping only moves the Fermi level in the static crystal's bands, which is crude at 10²¹ per cm³. Phonon drag and polarons are left out, and whether the crystal can be so doped or so heated isn't calculated.", "The remaining notes are on the crystal's structure and ground state.", "In our tests on compounds of Rh, Ir, Pd, Pt or Au with oxygen or a halogen, the gap in r²SCAN was typically 30 to 50% narrower than HSE06's, which may itself be too wide."], "values": {"net_doping_per_cm3": [1e+18, 1e+19, 1e+20, 1e+21], "seebeck_coefficient_microvolt_per_K": {"300 K": [667, 470, 276, 104], "600 K": [745, 546, 349, 156], "900 K": [781, 583, 384, 188]}, "seebeck_coefficient_with_scattering_by_density_of_states_microvolt_per_K": {"300 K": [593, 396, 211, 67], "600 K": [692, 494, 298, 113], "900 K": [738, 539, 341, 147]}, "seebeck_coefficient_by_axis_microvolt_per_K": {"best conducting": {"300 K": [671, 473, 277, 98], "600 K": [740, 542, 344, 150], "900 K": [776, 578, 380, 182]}, "second": {"300 K": [670, 472, 279, 106], "600 K": [745, 547, 349, 155], "900 K": [778, 580, 382, 184]}, "third": {"300 K": [634, 437, 246, 123], "600 K": [768, 570, 375, 199], "900 K": [817, 619, 421, 227]}}, "conductivity_over_relaxation_time_1e18_per_ohm_m_s": {"300 K": [0.013, 0.13, 1.3, 11], "600 K": [0.01, 0.1, 1.0, 9.0], "900 K": [0.0078, 0.078, 0.77, 6.9]}, "conductivity_over_relaxation_time_by_axis_1e18_per_ohm_m_s": {"best conducting": {"300 K": [0.019, 0.19, 1.8, 16], "600 K": [0.015, 0.15, 1.4, 13], "900 K": [0.011, 0.11, 1.1, 9.5]}, "second": {"300 K": [0.017, 0.17, 1.6, 15], "600 K": [0.013, 0.13, 1.3, 12], "900 K": [0.01, 0.1, 1.0, 9.1]}, "third": {"300 K": [0.0033, 0.033, 0.3, 2.1], "600 K": [0.0025, 0.025, 0.25, 2.3], "900 K": [0.0022, 0.022, 0.22, 2.1]}}, "fermi_level_below_the_valence_band_top_eV": {"300 K": [-0.13, -0.07, -0.01, 0.08], "600 K": [-0.33, -0.21, -0.09, 0.05], "900 K": [-0.55, -0.37, -0.19, 0.0]}, "conductivity_mass_in_electron_masses": {"300 K": [2.2, 2.2, 2.2, 2.5], "600 K": [2.8, 2.8, 2.8, 3.1], "900 K": [3.6, 3.6, 3.7, 4.1]}, "seebeck_mass_in_electron_masses": {"300 K": [3.9, 3.9, 3.9, 3.8], "600 K": [3.5, 3.5, 3.5, 3.2], "900 K": [3.1, 3.1, 3.1, 2.9]}, "highest_power_factor_over_relaxation_time_1e10_W_per_m_K2_s": {"300 K": 14, "600 K": 22, "900 K": 24}, "doping_at_that_power_factor_per_cm3": {"300 K": 5e+20, "600 K": 7e+20, "900 K": 1e+21}, "seebeck_coefficient_at_that_power_factor_microvolt_per_K": {"300 K": 156, "600 K": 181, "900 K": 191}, "gap_of_these_bands_eV": 3.39}, "structure": {"cell": {"a": 3.993, "b": 5.75, "c": 6.979, "beta": 104.16}, "sites": [["La", "1a", 0, 0, 0], ["La", "2n", 0.3859, 0.5, 0.726], ["Au", "1c", 0, 0, 0.5], ["O", "2j", 0.5, 0.2537, 0], ["O", "4o", 0.1378, 0.2494, 0.3336]], "relaxed_in": "r²SCAN", "starting_structure": "a guess, made by putting other elements into another crystal's structure, and relaxing or resizing it with learned potentials"}, "ground_state": {"method": "r²SCAN", "program": "dft", "energy_above_hull_meV_per_atom": 0, "magnetic_order": "none"}, "notes_on_the_results": {"notes": ["The bands are r²SCAN's, corrected by a fit to HSE06's own levels at 50 k-points. Near the edges the fit misses a point that is left out of it by about 3 meV, on average.", "The bands have a gap of 3.39 eV, against a gap of 2.16 eV in r²SCAN with spin–orbit coupling. HSE06 places f bands only roughly, so these results would be unreliable if the narrow f bands of La lay near a band edge, which this calculation doesn't tell.", "Within 0.3 eV of their top, the valence bands have maxima at the zone-boundary point k = (0.5, 0.5, −0.5) (one valley), at the zone-boundary point k = (0, 0.5, 0.5) (one valley, 0.01 eV lower) and at the zone-boundary point k = (0.5, 0, 0) (one valley, 0.12 eV lower). Here k is in the reciprocal axes of the conventional cell. Valleys with a barrier of under 15 meV between them count as one."]}, "run_times": {"this_property": ["r²SCAN+SOC single point with band energies, 4 runs (10 atoms, 60 k-points): from 6 s (bands at 5 k-points) to 23 s (bands at 86 k-points) on 16 vCPUs, summing to 60 s.", "Gaussian-process model of a hybrid's correction to the bands, 3 runs: 1 s each on 4 vCPUs, summing to 3 s.", "HSE06+SOC single point with band energies, 2 runs (10 atoms, 30 k-points, light settings): 39 s (bands at 17 k-points) and 40 s (bands at 21 k-points) on 16 vCPUs (AMD EPYC).", "BoltzTraP2, band interpolation and Boltzmann transport (10 atoms, 8 bands, 202 irreducible k-points): 5 s on 4 vCPUs (AMD EPYC).", "BoltzTraP2, band interpolation and search for valleys (10 atoms, 8 bands, 202 irreducible k-points): 2 s on 4 vCPUs (AMD EPYC).", "Together these used 38 vCPU-minutes."]}}